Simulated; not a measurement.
{"formula": "C5H9NO3S", "space_group": "P-1", "property": "spin–orbit splittings at the band edges", "method": {"name": "r²SCAN with spin–orbit coupling", "program": "dft", "known_error": "In our tests on 11 semiconductors with no atom heavier than tellurium, r²SCAN's split-off energies were typically 5% under the measured ones (in Carrier and Wei, arXiv:cond-mat/0403409), while its gaps are usually too narrow, and its spin splittings have had only one test against measurement (Sakano et al., arXiv:1205.3005)."}, "notes": ["The bands, and so the gap, were made self-consistent with spin–orbit coupling, with no atom moved.", "The crystal has an inversion, which with time reversal keeps every level twofold, so no band's spins are split.", "Coordinates of k are in the reciprocal axes of the conventional cell.", "The remaining notes are on the crystal's structure and ground state.", "In a crystal of molecules, the gap in r²SCAN+rVV10 was typically 35 to 45% narrower than by G₀W₀ in our tests."], "caution": "The crystal's structure or ground state is in some doubt; see the notes after the results.", "values": {"r²SCAN_gap_without_the_coupling_eV": 2.83, "r²SCAN_gap_with_the_coupling_eV": 2.83, "valence_top_at": "Γ", "conduction_bottom_at": "zone-boundary point k = (0.5, 0, −0.5)", "valence_spin_splitting_meV": 0, "valence_spin_splitting_coefficient_α_eV_Å": 0, "conduction_spin_splitting_meV": 0, "conduction_spin_splitting_coefficient_α_eV_Å": 0}, "structure": {"cell": {"a": 5.146, "b": 7.613, "c": 9.454, "alpha": 90.3, "beta": 103.07, "gamma": 99.71}, "sites": [["C", "2i", 0.0046, 0.2834, 0.3867], ["C", "2i", 0.0992, 0.7803, 0.9526], ["C", "2i", 0.2652, 0.8205, 0.69], ["C", "2i", 0.316, 0.3211, 0.77], ["C", "2i", 0.3191, 0.348, 0.613], ["H", "2i", 0.0425, 0.1355, 0.0992], ["H", "2i", 0, 0.3584, 0.0582], ["H", "2i", 0.1786, 0.8241, 0.0666], ["H", "2i", 0.1408, 0.3663, 0.7954], ["H", "2i", 0.2855, 0.9478, 0.409], ["H", "2i", 0.3121, 0.1813, 0.7963], ["H", "2i", 0.3246, 0.487, 0.5851], ["H", "2i", 0.4902, 0.3032, 0.5826], ["H", "2i", 0.4986, 0.401, 0.8375], ["O", "2i", 0.0711, 0.2426, 0.5258], ["O", "2i", 0.1389, 0.3947, 0.3295], ["O", "2i", 0.3423, 0.0093, 0.3261], ["N", "2i", 0.4042, 0.9035, 0.6057], ["S", "2i", 0.3946, 0.8137, 0.8761]], "relaxed_in": "r²SCAN+rVV10", "starting_structure": "a measured one from the Crystallography Open Database"}, "ground_state": {"method": "r²SCAN+rVV10", "program": "dft", "energy_above_hull_meV_per_atom": 286, "magnetic_order": "none"}, "notes_on_the_results": {"notes": ["Without the coupling, neither edge is a threefold level that lies clear of the other bands, so no split-off energy is given.", "The remaining notes are on the crystal's structure and ground state.", "The crystal's relaxation moved far from the starting structure.", "Its volume ends 10% smaller and its cell's b ends 8% shorter than in the measured structure from which it began. The calculation leaves out thermal and zero-point expansion.", "Another structure of this formula, a measured one (COD 7210398) in space group P1, made of separate C₅H₉O₃NS molecules whose atoms are bonded differently, lies 152 meV per atom below the crystal."]}, "run_times": {"this_property": ["r²SCAN single point, 2 runs (38 atoms): 5 s (32 k-points) and 11 s (112 k-points) on 16 vCPUs (AMD EPYC).", "r²SCAN single point with band energies, 2 runs (38 atoms, 32 k-points): 9 s (bands at 45 k-points) and 11 s (bands at 131 k-points) on 16 vCPUs (AMD EPYC).", "r²SCAN+SOC single point with band energies (38 atoms, 32 k-points, with a search for the band edges over many further k-points): 26 s on 16 vCPUs (AMD EPYC).", "Together these used 17 vCPU-minutes."]}}